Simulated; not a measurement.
{"formula": "Ba4PtAg3", "space_group": "Pmm2", "property": "relaxed structure and formation energy", "method": {"name": "r²SCAN", "program": "our DFT code", "known_error": "On alloys and other crystals with few anions or none in our tests, it missed measured formation enthalpies by 0.05 eV per atom and volumes by 1.5% on average. Its competing phases and elements may have used any of our builds. Put on one zero, their energies agreed within 0.13 meV per atom in nine of ten, but about one magnetic run in fifty ended in another state."}, "notes": ["A learned potential took the relaxation's first steps, and DFT finished it. No distortion of lower symmetry was looked for, except any that an order of spins or orbitals brings, so the crystal may be unstable against one.", "The values with spin–orbit coupling rest on a further run, with no atom moved. All the others leave it out. In our tests on six compounds, our DFT code and VASP differed by 0.01 eV per atom on average in the coupling's effect on the formation energy.", "The hull is built from a list of measured and predicted phases of these elements, in the same method. Most of those were relaxed by a learned potential and then loosely by DFT, which in a few left the potential's cell as it was.", "In our tests the cohesive energies of 22 transition metals missed by 0.4 eV per atom on average, and a compound carries its elements' errors in proportion.", "The states at the Fermi level are averaged over about 0.1 eV.", "A label such as Ba1 counts that element's sites, in the structure's order.", "The formation energy is relative to bcc Ba, fcc Pt and fcc Ag.", "Our list of phases has no other structure of this formula, so none was compared."], "values": {"formation_energy_eV_per_atom": -0.413, "energy_above_hull_meV_per_atom": 34, "cohesive_energy_eV_per_atom": 3.22, "band_gap_eV": 0.0, "states_at_fermi_level_per_eV_per_atom": 0.7, "unenhanced_sommerfeld_coefficient_mJ_per_K2_per_mol_of_atoms": 1.66, "density_g_per_cm3": 6.45, "volume_Å3_per_atom": 34.36, "magnetic_order": "none", "formation_energy_with_spin_orbit_eV_per_atom": -0.397, "band_gap_with_spin_orbit_eV": 0.0, "states_at_fermi_level_with_spin_orbit_per_eV_per_atom": 0.71, "dimensions_of_bonding": 3, "is_polar": true, "nearest_neighbours_Å": {"Ag–Ag": 2.92, "Pt–Ag": 2.97, "Ba–Pt": 3.29, "Ba–Ag": 3.35}, "neighbours": {"Ba1": "1 Pt at 3.29 Å, 6 Ag (4 at 3.51 and 2 at 3.52 Å) and 4 Ba at 4.20 Å", "Ba2": "7 Ag (2 at 3.44, 4 at 3.48 and 1 at 3.68 Å) and 8 Ba (2 at 4.37, 4 at 4.47 and 2 at 4.58 Å)", "Ba3": "2 Pt at 3.33 Å, 5 Ag (4 at 3.42 and 1 at 3.93 Å) and 8 Ba (2 at 3.99, 4 at 4.47 and 2 at 4.58 Å)", "Ba4": "3 Ag (2 at 3.35 and 1 at 3.61 Å), 4 Pt at 3.43 Å and 6 Ba (2 at 3.99 and 4 at 4.20 Å)", "Pt": "2 Ag at 2.97 Å (110° apart) and 7 Ba (1 at 3.29, 2 at 3.33 and 4 at 3.43 Å)", "Ag1": "2 Pt at 2.97 Å (110° apart) and 7 Ba (2 at 3.35, 4 at 3.42 and 1 at 3.68 Å)", "Ag2 and Ag3": "2 Ag at 2.92 Å (113° apart) and 7 Ba at 3.44 to 3.93 Å"}, "lowest_mixture_of_other_formulas": [{"formula": "BaAg2", "space_group": "P6/mmm", "share_of_atoms": 0.375, "formation_energy_eV_per_atom": -0.291, "structure_is_from": "the Materials Project"}, {"formula": "Ba2Pt", "space_group": "R-3m", "share_of_atoms": 0.375, "formation_energy_eV_per_atom": -0.723, "structure_is_from": "Alexandria"}, {"formula": "BaAg", "space_group": "Pnma", "share_of_atoms": 0.25, "formation_energy_eV_per_atom": -0.267, "structure_is_from": "the Materials Project"}], "energy_above_that_mixture_meV_per_atom": 34}, "structure": {"cell": {"a": 4.581, "b": 4.875, "c": 12.309}, "sites": [["Ba", "1a", 0, 0, 0], ["Ba", "1b", 0, 0.5, 0.295], ["Ba", "1c", 0.5, 0, 0.5364], ["Ba", "1d", 0.5, 0.5, 0.7931], ["Pt", "1a", 0, 0, 0.7324], ["Ag", "1b", 0, 0.5, 0.5941], ["Ag", "1c", 0.5, 0, 0.2175], ["Ag", "1d", 0.5, 0.5, 0.0863]], "relaxed_in": "r²SCAN", "before_relaxation": {"source": "a calculated one from the Alexandria database", "space_group": "Pmm2", "cell": {"a": 4.612, "b": 4.93, "c": 12.401}, "sites": [["Ba", "1a", 0, 0, 0], ["Ba", "1b", 0, 0.5, 0.2945], ["Ba", "1c", 0.5, 0, 0.5333], ["Ba", "1d", 0.5, 0.5, 0.7916], ["Pt", "1a", 0, 0, 0.7302], ["Ag", "1b", 0, 0.5, 0.5913], ["Ag", "1c", 0.5, 0, 0.2198], ["Ag", "1d", 0.5, 0.5, 0.0835]]}}, "notes_on_the_results": {"notes": ["The BaAg₂ in the mixture lies 7 meV per atom below a measured form, which is in space group Imma (COD 2009180).", "No lower state came from starting with parallel or opposed spins."]}, "run_times": {"relaxation_and_ground_state": ["The learned potential PET-MAD, first guess at the structure, which DFT may not use (8 atoms): 16 s on 4 vCPUs (AMD EPYC).", "Our DFT code, r²SCAN single point, 11 runs (8 atoms): from 15 s (120 k-points, light settings) to 35 s (120 k-points, spin-polarised, light settings) on 4 vCPUs (AMD EPYC), summing to 5.4 min.", "Our DFT code, r²SCAN relaxation (8 atoms, 168 k-points, 5 steps): 15 s on 16 vCPUs (AMD EPYC).", "Our DFT code, r²SCAN single point with band energies (8 atoms, 168 k-points, bands at 177 k-points): 14 s on 16 vCPUs (AMD EPYC).", "Our DFT code, r²SCAN single point with density of states (8 atoms, 72 k-points, 576-point k-mesh for the density of states): 40 s on 4 vCPUs (AMD EPYC).", "Our DFT code, r²SCAN+SOC single point with density of states (8 atoms, 72 k-points, 576-point k-mesh for the density of states): 44 s on 16 vCPUs (AMD EPYC).", "Together these used 45 vCPU-minutes."]}}